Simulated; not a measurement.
{"property": "how strain changes a hop's barrier", "host": "3C-SiC", "formula": "SiC", "defect": "O on a site of C paired with a vacancy of C", "symbol": "O_C–v_C", "method": "Plane-wave PAW DFT, in a supercell of 256 sites with one k-point away from Γ, Gaussian smearing of 0.01 eV and no symmetry, at 0 K and without vibrations, dispersion or spin–orbit coupling. The starts are the lowest form and the highest saddle of the lowest path for long-range travel that a search with elastic bands had found in r²SCAN, without strain and with an older build. That path keeps the vacancy within 4.4 Å of the guest. r²SCAN relaxed the atoms to 0.005 eV/Å without strain, and to 0.01 at each strain of the series. The saddle, to twice those forces, came from a minimum-mode search that tested its curvature and order once but not its ends, and was mostly followed by relaxations across that mode and our own Newton steps along it. HSE06 and PBEsol each moved the atoms again, without strain. Each method has its own lattice and elastic constants, and its cutoff's middle is 570 eV in r²SCAN, 510 eV in HSE06 and 510 eV in PBEsol. Each relaxed cell was searched for lower electronic states. A strained one starts from the unstrained structure and magnetic order, so another form may come lower under strain. Dipoles come from the stress less the perfect supercell's, averaged over the defect's own symmetry. Charged formation energies have Kumagai and Oba's correction, with r²SCAN's static permittivity and its slope in the strain. Their dipoles take the band edge's own slope, in place of the program's estimated offset. A barrier is a plain difference of energies.", "known_error": "This kind missed its check against measurements. The main methods missed five measured migration volumes, all small, by 93% of their mean size on average. Only one was in a host with a gap, germanium, where r²SCAN has the right sign but over twice the size. No saddle's anisotropy was checked. A migration volume can depend on the supercell's size, mostly in oxides and Ge. In r²SCAN a larger supercell changed 13 of 77 migration volumes by over 10% and 0.5 Å³, with a median of 19% among those. Ten of them were among the 32 in oxides, and two among the five in Ge.", "definitions": "Strain and stress are positive in tension. The conventional cell's a lies along x and its b in the plane of x and y, and tensors are listed as xx, yy, zz, yz, xz and xy. The elastic dipole is minus the formation energy's slope in the strain, with the atoms' chemical potentials fixed. The relaxation volume is that energy's slope in the pressure, where 1 Å³ is 6.24 meV/GPa. It's the crystal's change of volume at a fixed number of sites. An atom's listed neighbours are only its nearest, and may leave out bonds that are over about a tenth longer. So these volumes and the series leave out the new site that a vacancy's atom may take elsewhere, which its formation volume and enthalpy would include. A charged defect's values depend on where its electrons go, and have the Fermi level tied to the valence band's top unless they name the conduction band. Where a strain splits either edge, dipoles and slopes take its mean. The barrier is the saddle's energy over the lowest form's, which needn't lie beside it, and leaves out the defect's formation. The migration dipole is the saddle's less the mean over the lowest form's orientations, and a positive migration volume means that pressure raises the barrier. Under biaxial strain the crystal is a film on the named plane with a free face, and under uniaxial stress a bar along the named direction with free sides, both by linear elasticity. Slopes are for the printed orientation under each equivalent plane or direction. The series takes at each sign the one that lowers the energy most, as if the defect could turn, and does so for the form and the saddle separately, so it gives the easiest copy of this hop, which needn't be enough for long-range travel. The barrier's slopes hold only while a strain splits the lowest form's orientations by less than kT.", "notes": ["Another path's top lay within 0.15 eV of this saddle, and could come lower under strain.", "This charge needn't be the stable one at a given Fermi level.", "The series changes the barrier by more than the margin at which the search met another saddle on this path. No such rival was strained, so at the larger strains this needn't be the barrier to travel.", "In r²SCAN the search for lower electronic states lowered the saddle by 0.04 eV, and the values are for that lower state."], "host_crystal": {"space_group": "F-43m", "a_b_c_Å": {"r²SCAN": [4.357, 4.357, 4.357], "HSE06": [4.349, 4.349, 4.349], "PBEsol": [4.356, 4.356, 4.356]}, "volume_per_atom_Å3": {"r²SCAN": 10.34, "HSE06": 10.28, "PBEsol": 10.34}, "bulk_modulus_GPa": {"r²SCAN": 226, "HSE06": 232, "PBEsol": 221}, "elastic_constants_in_r²SCAN_GPa": {"C11": 413, "C12": 133, "C44": 260}, "band_gap_eV": {"r²SCAN": 1.72, "HSE06": 2.22, "PBEsol": 1.24}, "gap_under_pressure_meV_per_GPa": {"r²SCAN": -2.8, "HSE06": -2.6, "PBEsol": -4.0}}, "lowest_form": {"charge": 2, "net_spin_μB": 0, "structure_in_r²SCAN": {"point_group_within_0.04_Å": "m", "in_words": "One O has 3 Si at 1.85 to 1.86 Å, and lies 0.32 Å from a site of C, which in the perfect crystal has 4 neighbours at a mean 1.89 Å. A site of C, which in the perfect crystal has 4 neighbours at a mean 1.89 Å, is empty, with 1 Si at 1.38 Å and 3 Si at 1.97 to 2.03 Å from its middle. The host's other largest moves are Si by 0.73 Å.", "nearest_atoms_Å": ["O -1.18 -1.18 0.09", "Si 0.60 0.60 -1.21", "Si 0.07 -2.15 1.04", "Si -2.15 0.07 1.04", "Si -2.14 -2.14 -1.18", "Si 2.26 0.00 1.06", "Si 0.00 2.26 1.06", "Si 2.27 2.27 -1.41"]}, "Bader_charges_and_volumes_in_r²SCAN": "O -1.71 e and 13.1 Å³; the perfect host's C -2.89 e and 16.5 Å³; the perfect host's Si +2.89 e and 4.2 Å³", "elastic_dipole_eV": {"r²SCAN": [-3.4, -3.4, 0.3, -14.6, -14.6, 3.4], "HSE06": [-4.2, -4.2, -0.3, -14.7, -14.7, 3.8], "PBEsol": [-3.5, -3.5, -0.4, -13.3, -13.3, 3.5]}, "relaxation_volume_Å3": {"r²SCAN": -1.5, "HSE06": -2.0, "PBEsol": -1.8}, "relaxation_volume_with_the_Fermi_level_at_the_conduction_band_Å3": {"r²SCAN": -2.4, "HSE06": -2.8, "PBEsol": -3.1}}, "saddle": {"charge": 2, "net_spin_μB": 0, "structure_in_r²SCAN": {"point_group_within_0.04_Å": "1", "in_words": "One O has 3 Si at 1.82 to 1.86 Å, and lies 0.36 Å from a site of C, which in the perfect crystal has 4 neighbours at a mean 1.89 Å. One C lies between the sites, with 2 Si at 1.73 to 1.85 Å. One Si lies between the sites, with 1 C at 1.73 Å, 1 C at 1.89 Å and 2 Si at 2.38 to 2.44 Å. A site of C, which in the perfect crystal has 4 neighbours at a mean 1.89 Å, is empty, with 3 Si at 1.92 to 2.00 Å from its middle. A site of C, which in the perfect crystal has 4 neighbours at a mean 1.89 Å, is empty, with 3 Si at 1.96 to 2.04 Å from its middle. A site of Si, which in the perfect crystal has 4 neighbours at a mean 1.89 Å, is empty, with 1 C at 1.92 Å and 1 O at 2.25 Å from its middle. The largest moments, in μB, are 0.28 on Si, -0.16 on C and -0.13 on Si.", "nearest_atoms_Å": ["C -0.86 0.40 -0.08", "Si 0.13 -1.01 -0.06", "O 1.72 1.12 1.00", "Si 2.62 2.05 -0.27", "Si 2.65 -0.16 1.95", "Si -1.83 1.98 -0.12", "Si 0.42 2.07 1.93", "C 1.46 -1.37 -1.34", "Si -1.81 -0.20 -2.46", "Si 0.53 -2.35 1.88", "Si 0.43 2.04 -2.55", "Si -1.83 0.03 1.76", "Si -1.82 -2.42 -0.44"]}, "Bader_charges_and_volumes_in_r²SCAN": "O -1.72 e and 12.8 Å³; C -2.27 e and 16.1 Å³; Si +1.52 e and 9.7 Å³", "elastic_dipole_eV": {"r²SCAN": [8.9, 7.1, -2.2, 15.0, 7.7, -6.0], "HSE06": [8.8, 6.1, -3.7, 14.4, 7.1, -6.2], "PBEsol": [7.0, 5.9, -3.3, 13.8, 6.7, -6.1]}, "relaxation_volume_Å3": {"r²SCAN": 3.2, "HSE06": 2.6, "PBEsol": 2.3}, "relaxation_volume_with_the_Fermi_level_at_the_conduction_band_Å3": {"r²SCAN": 2.3, "HSE06": 1.8, "PBEsol": 1.0}}, "hop": {"largest_moves_between_its_ends": "C by (-0.1, -0.6, 1.6) Å", "barrier_eV": {"r²SCAN": 4.94, "HSE06": 5.08, "PBEsol": 4.66}, "migration_dipole_eV": {"r²SCAN": [11.1, 9.2, -0.1, 15.0, 7.7, -6.0], "HSE06": [11.7, 9.0, -0.8, 14.4, 7.1, -6.2], "PBEsol": [9.5, 8.4, -0.8, 13.8, 6.7, -6.1]}, "migration_volume_Å3": {"r²SCAN": 4.8, "HSE06": 4.6, "PBEsol": 4.1}, "slopes_of_the_barrier": {"meV_per_%_of_biaxial_strain": {"(0 0 1)": {"r²SCAN": -204, "HSE06": -212, "PBEsol": -185}, "(0 1 0)": {"r²SCAN": -50, "HSE06": -49, "PBEsol": -28}, "(1 0 0)": {"r²SCAN": -20, "HSE06": -3, "PBEsol": -9}}, "meV_per_%_of_strain_under_uniaxial_stress": {"[1 1 0]": {"r²SCAN": -51, "HSE06": -53, "PBEsol": -41}, "[1 -1 0]": {"r²SCAN": -165, "HSE06": -171, "PBEsol": -156}, "[1 0 -1]": {"r²SCAN": 46, "HSE06": 41, "PBEsol": 48}, "[0 1 1]": {"r²SCAN": -151, "HSE06": -138, "PBEsol": -134}, "[0 1 -1]": {"r²SCAN": 130, "HSE06": 134, "PBEsol": 125}, "[1 0 1]": {"r²SCAN": -99, "HSE06": -93, "PBEsol": -78}}}, "classical_rates_with_an_assumed_prefactor_of_1e13_per_s": {"at_400_°C": {"log10_of_hops_per_s": {"r²SCAN": -23.9, "HSE06": -25.0, "PBEsol": -21.9}, "factor_at_1_GPa_of_pressure": {"r²SCAN": 0.6, "HSE06": 0.61, "PBEsol": 0.64}, "range_of_the_methods_in_decades": 3.1}, "at_1000_°C": {"log10_of_hops_per_s": {"r²SCAN": -6.5, "HSE06": -7.1, "PBEsol": -5.5}, "factor_at_1_GPa_of_pressure": {"r²SCAN": 0.76, "HSE06": 0.77, "PBEsol": 0.79}, "range_of_the_methods_in_decades": 1.7}}}, "agreement_of_the_methods": "Each of the defect's volumes and slopes has 3 methods. Of the 14 that aren't close to zero, they agree on every sign, and their range is a median 22% of the largest size.", "series_in_r²SCAN": {"hydrostatic_pressure": {"volume_change_%": [-1.5, 0.0, 1.5], "pressure_GPa": [3.51, 0.0, -3.29], "lowest_form": {"mean_distance_from_O_to_its_3_nearest_Si_Å": [1.841, 1.85, 1.859], "mean_distance_from_an_empty_site_of_C_to_its_neighbours_Å": [1.822, 1.839, 1.857]}, "saddle": {"mean_distance_from_O_to_its_3_nearest_Si_Å": [1.831, 1.841, 1.85], "mean_distance_from_an_empty_site_of_C_to_its_neighbours_less_any_that_has_left_its_site_Å": [1.958, 1.976, 1.994]}, "barrier_eV": [5.037, 4.935, 4.834]}, "biaxial_strain_on_(0 0 1)_unless_another_is_named": {"strain_%": [-2.0, -1.0, 0.0, 1.0, 2.0], "stress_GPa": [-9.86, -4.76, 0.0, 4.44, 8.6], "volume_change_per_unit_strain": 1.35, "lowest_form": {"plane": ["(0 0 1)", "(0 0 1)", null, "(0 1 0)", "(0 1 0)"], "mean_distance_from_O_to_its_3_nearest_Si_Å": [1.838, 1.844, 1.85, 1.858, 1.867], "mean_distance_from_an_empty_site_of_C_to_its_neighbours_Å": [1.819, 1.829, 1.839, 1.858, 1.878]}, "saddle": {"plane": ["(1 0 0)", "(1 0 0)", null, "(0 0 1)", "(0 0 1)"], "mean_distance_from_O_to_its_3_nearest_Si_Å": [1.832, 1.836, 1.841, 1.85, 1.859], "mean_distance_from_an_empty_site_of_C_to_its_neighbours_less_any_that_has_left_its_site_Å": [1.937, 1.958, 1.976, 1.992, 2.01]}, "barrier_eV": [5.016, 4.987, 4.935, 4.747, 4.554]}, "uniaxial_stress_along_[1 1 0]_unless_another_is_named": {"strain_%": [-1.0, 0.0, 1.0], "stress_GPa": [-5.02, 0.0, 4.75], "volume_change_per_unit_strain": 0.72, "lowest_form": {"direction": ["[0 1 1]", null, "[1 0 -1]"], "mean_distance_from_O_to_its_3_nearest_Si_Å": [1.843, 1.85, 1.851], "mean_distance_from_an_empty_site_of_C_to_its_neighbours_Å": [1.829, 1.839, 1.849]}, "saddle": {"direction": ["[0 1 -1]", null, "[1 -1 0]"], "mean_distance_from_O_to_its_3_nearest_Si_Å": [1.835, 1.841, 1.849], "mean_distance_from_an_empty_site_of_C_to_its_neighbours_less_any_that_has_left_its_site_Å": [1.971, 1.976, 1.983]}, "barrier_eV": [4.936, 4.935, 4.92]}}, "run_times": ["r²SCAN relaxation and search for lower states of the perfect supercell, in the DFT code (256 atoms): 160 s on 8 vCPUs (AMD EPYC).", "r²SCAN relaxation and search for lower states, in the DFT code (255 atoms): 982 s on 8 vCPUs (Intel Xeon).", "r²SCAN relaxations and searches for lower states under strain of the perfect supercell, in the DFT code, 8 runs (256 atoms): 246 to 801 s each on 8 vCPUs (AMD EPYC).", "r²SCAN relaxations and searches for lower states under strain, in the DFT code (255 atoms): 3,078 s on 8 vCPUs (Intel Xeon).", "r²SCAN saddle search and search for lower states, in the DFT code (255 atoms): 2,134 s on 8 vCPUs (AMD EPYC).", "r²SCAN saddle searches and searches for lower states under strain, in the DFT code (255 atoms): 6,450 s on 8 vCPUs (AMD EPYC).", "HSE06 relaxation and search for lower states of the perfect supercell, in the DFT code (256 atoms): 37 s on one H200.", "HSE06 relaxation and search for lower states, in the DFT code (255 atoms): 31 s on one H200.", "HSE06 saddle search and search for lower states, in the DFT code (255 atoms): 68 s on one H200.", "PBEsol relaxation and search for lower states of the perfect supercell, in the DFT code (256 atoms): 87 s on 8 vCPUs (AMD EPYC).", "PBEsol relaxation and search for lower states, in the DFT code (255 atoms): 118 s on 8 vCPUs (AMD EPYC).", "PBEsol saddle search and search for lower states, in the DFT code (255 atoms): 3,009 s on 8 vCPUs (Intel Xeon)."]}